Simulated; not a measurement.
{"formula": "Dy2OS2", "space_group": "Pnma", "property": "dielectric response", "method": {"name": "r²SCAN perturbation theory, at 0 K", "program": "our DFT code", "known_error": "In our tests against measurements, in r²SCAN, electronic permittivities of main-group and closed-shell compounds were typically 4% too high (65 crystals), and static ones under 20 were 4% off (85, mostly measured at room temperature); in oxides with 4f in the core, three electronic ones were within 7% and four static ones under 30 were 1 to 22% off."}, "notes": ["The indices and the reflectance, at normal incidence, hold well below the gap and above the vibrations, and the polarisability is by Clausius and Mossotti's relation. A single permittivity is a mean over directions, and the single index and the reflectance follow from the mean electronic permittivity. The principal indices are listed lowest first, and the birefringence is their spread.", "Tensors have x along a and y in the plane of a and b, and a Born tensor is that of the atom at its site's listed position, with a row for each direction of the field. An element's sites are numbered in the structure's order.", "The listed frequencies are harmonic, at Γ and transverse, with each degenerate set given once. Stability away from Γ wasn't calculated.", "The remaining notes are on the crystal's structure and ground state.", "Dy is calculated as trivalent, with its 4f electrons held in the core, so their moment and levels are left out. Its PAW file is pslibrary's, regenerated with an added f projector that was set by agreement with VASP.", "The gap in r²SCAN is usually too narrow, but the 4f levels that are left out, above all Pr's and Tb's, can really lie inside a wide gap, and make the real one narrower still."], "caution": "Some of these results are doubtful; see the notes after them.", "structure": {"cell": {"a": 15.536, "b": 3.796, "c": 6.727}, "sites": [["Dy", "4c", 0.0408, 0.25, 0.2054], ["Dy", "4c", 0.1645, 0.25, 0.7557], ["O", "4c", 0.0307, 0.25, 0.8689], ["S", "4c", 0.3187, 0.25, 0.5454], ["S", "4c", 0.4004, 0.25, 0.0133]], "relaxed_in": "r²SCAN", "starting_structure": "a measured one from the Crystallography Open Database"}, "values": {"static_permittivity": 16.5, "electronic_permittivity": 5.6, "ionic_permittivity": 10.9, "refractive_index": 2.37, "principal_refractive_indices": [2.273, 2.4, 2.426], "birefringence": 0.153, "reflectance_below_the_gap": 0.165, "electronic_polarisability_Å3_per_formula_unit": 14.3, "static_permittivity_tensor": [[16.0, 0, 0], [0, 18.1, 0], [0, 0, 15.3]], "electronic_permittivity_tensor": [[5.17, 0, 0], [0, 5.88, 0], [0, 0, 5.76]], "born_charges_e": [{"site": "Dy1", "mean": 4.01, "tensor": [[3.47, 0, -0.17], [0, 4.32, 0], [-0.11, 0, 4.24]]}, {"site": "Dy2", "mean": 3.95, "tensor": [[3.84, 0, -0.04], [0, 4.2, 0], [-0.21, 0, 3.8]]}, {"site": "O", "mean": -2.94, "tensor": [[-3.05, 0, 0.08], [0, -2.98, 0], [0.15, 0, -2.79]]}, {"site": "S1", "mean": -2.56, "tensor": [[-2.33, 0, 0.33], [0, -2.75, 0], [0.24, 0, -2.58]]}, {"site": "S2", "mean": -2.46, "tensor": [[-1.93, 0, 0.3], [0, -2.79, 0], [0.45, 0, -2.66]]}], "infrared_active_frequencies_cm-1": [39, 65, 84, 111, 122, 147, 148, 170, 179, 189, 197, 216, 235, 239, 264, 297, 298, 378, 423, 425, 488, 537], "permittivity_that_each_adds": [0.19, 0.01, 0.11, 0.27, 0.43, 0.0, 1.03, 0.85, 0.0, 2.89, 1.62, 0.1, 0.58, 0.62, 0.98, 0.04, 0.08, 0.51, 0.04, 0.26, 0.27, 0.0], "other_optical_frequencies_cm-1": [29, 63, 64, 66, 73, 84, 87, 102, 102, 103, 129, 133, 167, 168, 192, 194, 196, 196, 205, 211, 227, 231, 244, 246, 271, 289, 297, 313, 378, 418, 419, 458, 458, 509, 513], "highest_polar_longitudinal_frequency_cm-1": 538}, "ground_state": {"method": "r²SCAN", "program": "our DFT code", "energy_above_hull_meV_per_atom": 12, "magnetic_order_without_4f_moments": "none"}, "notes_on_the_results": {"notes": ["The k-mesh may be coarse for the vibrations. It wasn't refined further, since a small error in their forces would change the static permittivity by under 4%.", "Of the 10.9 that the ions add to the mean permittivity, 2.89 comes from the vibration at 189 cm⁻¹ (kinetic energy 82% S and 17% Dy), 1.62 from that at 197 cm⁻¹ (81% S and 18% Dy) and 1.03 from that at 148 cm⁻¹ (63% Dy and 37% S). The lowest vibration that adds 0.1 or more is at 39 cm⁻¹ (80% Dy and 16% S), and adds 0.19. The polar vibrations' mean frequency, weighted by what each adds and taken over inverse squares, is 157 cm⁻¹.", "The lowest optical vibration's kinetic energy is 84% Dy and 12% S, and the highest one's 93% O.", "The structure's symmetry forbids piezoelectricity."]}, "run_times": {"this_property": ["Our DFT code, r²SCAN DFPT Γ-point phonons, permittivity and Born charges with their ground state (20 atoms, 40 k-points, 384-point k-mesh for the field's response in a reduced basis): 12 min on 16 vCPUs (AMD EPYC)."]}}